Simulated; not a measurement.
{"formula": "LaCu3In2", "space_group": "Cmmm", "property": "electric field gradients and quadrupole couplings", "method": {"name": "r²SCAN", "program": "dft", "known_error": "In our tests on 74 crystals, 83 quadrupole couplings of various elements lay typically 10% from the measured ones, and within 25% four times in five, though small ones can be far off."}, "notes": ["The gradients are for atoms at rest. Vzz is the tensor's principal value of largest size. A coupling is the size of eQVzz/h, for the isotope's tabulated quadrupole moment Q (Stone, IAEA, INDC(NDS)-0833, 2021). A site's number counts its element's sites in the structure's order.", "Spin–orbit coupling is left out, which can move the gradients at and beside In. In our tests it moved some heavy elements' by next to nothing, and Bi's in Bi₂Se₃ by over half."], "caution": "Some of these results are doubtful; see the notes after them.", "values": {"sites": {"La": {"Vzz_1e21_V_per_m2": -3.71, "asymmetry": 0.5, "isotope": "139La", "quadrupole_coupling_size_MHz": 18.5, "highest_NQR_line_MHz": 3.85}, "Cu1": {"Vzz_1e21_V_per_m2": -3.81, "asymmetry": 0.37, "Vzz_axis": "along c", "isotope": "63Cu", "quadrupole_coupling_size_MHz": 20.3, "highest_NQR_line_MHz": 10.4}, "Cu2": {"Vzz_1e21_V_per_m2": 2.88, "asymmetry": 0.48, "Vzz_axis": "along a", "isotope": "63Cu", "quadrupole_coupling_size_MHz": 15.3, "highest_NQR_line_MHz": 7.95}, "In": {"Vzz_1e21_V_per_m2": 4.92, "asymmetry": 0.11, "isotope": "115In", "quadrupole_coupling_size_MHz": 91.9, "highest_NQR_line_MHz": 15.3}}}, "structure": {"cell": {"a": 5.826, "b": 9.167, "c": 4.327}, "sites": [["La", "2a", 0, 0, 0], ["Cu", "2c", 0.5, 0, 0.5], ["Cu", "4i", 0, 0.3587, 0], ["In", "4f", 0.25, 0.25, 0.5]], "relaxed_in": "r²SCAN", "starting_structure": "a guess, made by putting other elements into another crystal's structure, and relaxing or resizing it with learned potentials"}, "ground_state": {"method": "r²SCAN", "program": "dft", "energy_above_hull_meV_per_atom": 28, "magnetic_order": "none"}, "notes_on_the_results": {"notes": ["By Löwdin's projections, Cu1's d orbitals hold 9.74 electrons, and dxy + dx²−y² − (dxz + dyz)/2 − dz² is −0.02, with z along the axis of Vzz; Cu2's d orbitals hold 9.75 electrons, and dxy + dx²−y² − (dxz + dyz)/2 − dz² is 0.00, with z along the axis of Vzz. These counts move charge from anions to cations, so they compare only between sites with like neighbours, and to about 0.03 electron. A positive imbalance makes Vzz more positive, but uneven p orbitals, which aren't counted, often outweigh it.", "At La and In, a coarser mesh of k-points may change the gradient by up to a quarter, or by 0.04 × 10²¹ V/m² where it is small."]}, "run_times": {"this_property": ["r²SCAN single point with electric field gradients, 2 runs (6 atoms): 16 s (1,728 k-points) and 17 s (3,360 k-points) on 16 vCPUs (AMD EPYC).", "r²SCAN single point (6 atoms, 768 k-points): 32 s on 4 vCPUs (AMD EPYC).", "Together these used 11 vCPU-minutes."]}}